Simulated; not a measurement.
{"formula": "Ir", "space_group": "P6_3/mmc", "property": "optical response and colour of a metal", "method": {"name": "r²SCAN", "program": "dft", "known_error": "In our tests on 21 metals, its reflectance near 633 nm missed the measured one by 4 percentage points in the median, but by 19 to 28 in copper, TiN and AuAl₂, and in an earlier test by 38 in VN."}, "notes": ["The spectrum is that of independent particles, without local fields or spin–orbit coupling. The free electrons' damping isn't calculated, but taken as 0.1 eV. The transitions between bands are smeared by 0.1 eV, and their lifetimes, which would smooth peaks and dips, are left out.", "A reflectance is a flat surface's at normal incidence, and the colour is that of its mirror reflection in daylight. They and ε are means over polarisations. The film is free-standing and has that mean ε, and the sunlight is AM1.5G. The sphere is far smaller than the wavelength, and a value for a range is a mean over photon energy. The dip is the lowest clear local minimum from 390 to 750 nm, and its place is only rough.", "The lowest plasmon is taken as the first energy at which ε₁ rises through zero with an ε₂ under 2, or under 5 if that zero is sharp. The strongest peak of energy loss can lie far higher."], "caution": "The crystal's structure or ground state is in some doubt; see the notes after the results.", "values": {"unscreened_plasma_energy_of_free_electrons_eV": 9.5, "least_unscreened_plasma_energy_over_polarisations_eV": 8.79, "polarisation_of_plasmon_and_onset": "along c", "lowest_plasmon_eV": 7.89, "interband_onset_eV": null, "reflectance_percent": {"450 nm": 70, "550 nm": 66, "633 nm": 64, "650 nm": 65}, "permittivity_at_633_nm": {"ε1": -7.0, "ε2": 29}, "dip_in_reflectance": {"wavelength_nm": 600, "reflectance_percent": 63}, "interband_ε2": {"0.5 eV": 59, "0.75 eV": 42, "1 eV": 41, "1.25 eV": 42, "1.5 eV": 28, "2 eV": 29, "3 eV": 23, "5 eV": 7.6}, "plasmonic_quality_−ε1/ε2_at_633_nm": 0.24, "colour_CIELAB": {"L*": 85, "a*": -1, "b*": -3, "C*": 3}, "sunlight_absorbed_by_an_opaque_piece_percent": 25, "daylight_through_a_10_nm_film_percent": 11, "width_of_hyperbolic_range_eV": 0.0, "absorption_of_a_small_sphere_in_water_um2_per_um3": {"400 to 700 nm": 8.0, "700 to 1350 nm": 2.7}, "mean_interband_ε2_from_800_to_2500_nm": 41}, "structure": {"cell": {"a": 2.728, "c": 4.427}, "sites": [["Ir", "2c", "1/3", "2/3", 0.25]], "relaxed_in": "r²SCAN", "starting_structure": "a calculated one from the Alexandria database"}, "ground_state": {"method": "r²SCAN", "program": "dft", "energy_above_hull_meV_per_atom": 90, "magnetic_order": "none"}, "notes_on_the_results": {"notes": ["The DFT code found the electrons' ground state again for the spectrum, with its own PAW datasets, at the structure that an earlier build had relaxed. The spectrum's ε₁ includes, at each photon energy, the part from the empty bands above those that are summed, and from the atoms' cores where their datasets allow that.", "The free electrons' plasma energy is 9.50 eV (8.8 across c and 10.8 along c). The plasmon is given for light polarised along c, where the crystal conducts best. With the transitions between bands, the lowest plasmon lies at 7.89 eV, where that polarisation's ε₁ rises through zero and ε₂, with the free electrons' part, is 2.7. With such a loss a zero counts only if its width is under a fifth of its energy, and this one's width is 1.51 eV. By axis, the lowest plasmons are: none under 8 eV (a zero at 2.00 eV is too damped) across c and 7.89 eV along c.", "Up to 8 eV, the mean ε₂ of the transitions between bands has a local peak of 37 at 2.3 eV. For light polarised along c, the ε₂ of the transitions between bands is already over 1 at 0.3 eV, the lowest energy that is looked at, so no onset is given. A clear window, in which it stays under 1 just above the plasmon, is looked for only where the plasmon lies under 5 eV.", "At 633 nm, by axis, ε is −1.2 + 29i across c and −18 + 31i along c. Depending on the polarisation, it reflects 60% across c and 72% along c, a contrast of 12 points.", "The absorption of a small sphere of it in water has no strong, clear peak between 0.5 and 5 eV, but rises to 39 μm² per μm³ by 5 eV. The sphere's plasmon needs ε₁ near −3.5 and a small ε₂.", "From 2.01 eV to 2.29 eV, ε₁ is negative for one polarisation and positive for another, and that is the widest of several such stretches. But to count as hyperbolic it has to be larger in size than ε₂ in both, and no such range is 0.05 eV wide. Within that stretch it comes nearest at 2.16 eV, where ε is 2.9 + 34i across c and −15 + 33i along c.", "The remaining notes are on the crystal's structure and ground state.", "Another structure of this formula, a measured one (COD 9008470) in space group Fm-3m, lies 90 meV per atom below the crystal."]}, "run_times": {"this_property": ["r²SCAN single point with independent-particle optics (2 atoms, 2,560 k-points, 20 empty bands, k·p interpolation between the k-points): 14 s on 16 vCPUs (Intel Xeon)."]}}